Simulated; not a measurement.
{"formula": "Zr2Co", "space_group": "I4/mcm", "property": "relaxed structure and ground state", "method": {"name": "PBE0", "program": "dft", "in_general": "The crystal is relaxed with density functional theory in a plane-wave PAW code, using PBE0, a hybrid functional with a quarter of exact exchange, with spin. DFT starts from a learned potential's guess (PET-MAD or PET-OMat) where that lies near the starting structure, and from the starting structure too where the guess goes far. A few collinear magnetic orders are tried wherever a moment survives, and the relaxation keeps the starting symmetry unless such an order lowers it. All this is at 0 K, for perfectly ordered crystals, without zero-point energy, spin–orbit coupling, a Hubbard U or long-range dispersion forces. Here r²SCAN relaxes each crystal first and searches its magnetic orders. PBE0 then relaxes it again on a coarser k-mesh, and its energy is corrected to the usual mesh by the change that r²SCAN shows between the two. In HSE06, where we tested it, that leaves an error of about 2 meV per atom in an insulator, and up to 20 in a metal. Where both functionals give a crystal no moments and a gap of over 0.15 eV, and r²SCAN shows that the coarser mesh displaces its structure, that is corrected in the same way.", "caveats": ["In a magnetic alloy or element, PBE0 has several states of the d orbitals, and one of lower symmetry may lie below this one. In our tests in HSE06 one did in four of eight such metals, by 0.04 to 0.21 eV per atom. Opposed spins can themselves lower the symmetry and reach such a state, so the difference between the two orders may be off by as much.", "The hcp Co that was compared keeps the crystal's symmetry. In our tests in HSE06, a state of its d orbitals with lower symmetry lay up to 0.11 eV per atom below that, though still above fcc Co."]}, "notes": ["In a magnetic alloy or element, PBE0 has several states of the d orbitals, and one of lower symmetry may lie below this one. In our tests in HSE06 one did in four of eight such metals, by 0.04 to 0.21 eV per atom. Opposed spins can themselves lower the symmetry and reach such a state, so the difference between the two orders may be off by as much.", "PBE0 began from r²SCAN's result, and ran on a coarser k-mesh. Its energy is corrected to the usual mesh by the change that r²SCAN shows between the two, which in a metal leaves it uncertain by 5 to 20 meV per atom.", "The hcp Co that was compared keeps the crystal's symmetry. In our tests in HSE06, a state of its d orbitals with lower symmetry lay up to 0.11 eV per atom below that, though still above fcc Co."], "structure": {"cell": {"a": 6.35, "c": 5.772}, "sites": [["Zr", "8h", 0.1751, 0.6751, 0], ["Co", "4a", 0, 0, 0.25]], "relaxed_in": "PBE0", "starting_structure": "a measured one from the Crystallography Open Database", "before_relaxation": {"space_group": "I4/mcm", "cell": {"a": 6.364, "c": 5.518}, "sites": [["Zr", "8h", 0.1704, 0.6704, 0], ["Co", "4a", 0, 0, 0.25]]}}, "values": {"volume_Å3_per_atom": 19.4, "density_g_per_cm3": 6.89, "formation_energy_eV_per_atom": -0.138, "band_gap_eV": 0.0, "magnetic_order": "antiferromagnetic", "net_spin_moment_μB_per_formula_unit": 0.0, "largest_atomic_spin_moment_μB": 1.67}, "measured": ["Measured at an unlisted temperature: a = 6.364 Å and c = 5.518 Å (Havinga et al., Journal of the Less-Common Metals 27, 169, 1972; COD 1524514). The relaxed volume is 4.1% larger. In the measured cell, the relaxed fractional coordinates put every atom within 0.05 Å of its measured place."], "notes_on_the_results": {"notes": ["Relaxed Zr₂Co: space group I4/mcm, 6 atoms in the primitive cell, 19.40 Å³ per atom, 6.89 g/cm³", "Neighbours: Zr has 4 Co at 2.75 Å and 11 Zr at 3.14 to 3.64 Å. Co has 8 Zr at 2.75 Å and 2 Co at 2.89 Å.", "Formation energy: −0.138 eV per atom, from hcp Zr (space group P6_3/mmc) and ferromagnetic fcc Co (space group Fm-3m; PBE0 puts this form 130 meV per atom lower than hcp Co).", "Magnetism: antiferromagnetic, with no net moment. Spins are opposed in all of the Co–Co pairs at 2.89 Å. The moments within atomic spheres, whose radii are about 0.4 of each atom's shortest bond and so grow with it, are Zr ±0.11, Co ±1.67 μB. r²SCAN searched the magnetic orders from ten collinear starts, and its best with opposed spins was then relaxed in PBE0, as were parallel spins. In PBE0 it lies 137 meV per Co below them, give or take 60 on these k-meshes. In r²SCAN itself, the best order with opposed spins lies 19.7 meV per Co below parallel spins.", "r²SCAN had relaxed the crystal to 18.62 Å³ per atom.", "Band gap (PBE0): none, so it is a metal."]}, "run_times": {"this_calculation": ["r²SCAN single point, 15 runs: from 6 s (6 atoms, 5×5×5 k-mesh, spin-polarised) to 33 s (12 atoms, 144 k-points, spin-polarised, light settings) on 4 vCPUs (AMD EPYC), summing to 4.1 min.", "r²SCAN single point, 5 runs (spin-polarised): from 15 s (24 atoms, 72 k-points, light settings) to 36 s (12 atoms, 180 k-points, light settings) on 16 vCPUs, summing to 1.7 min.", "r²SCAN relaxation, 2 runs (spin-polarised, 5 steps): 6 s (6 atoms, 7×7×7 k-mesh) and 15 s (12 atoms, 180 k-points) on 16 vCPUs (AMD EPYC).", "PBE0 single point, 6 runs (spin-polarised): from 2.1 min (6 atoms, 6×6×6 k-mesh) to 24 min (12 atoms, 108 k-points) on 16 vCPUs (AMD EPYC), summing to 50 min.", "PBE0 relaxation, 2 runs (spin-polarised, 5 steps): 8.8 min (6 atoms, 6×6×6 k-mesh) and 58 min (12 atoms, 108 k-points) on 16 vCPUs (Intel Xeon).", "Together these used 32 vCPU-hours."]}}